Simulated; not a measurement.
{"formula": "Sr2GaAl", "space_group": "P2_1/m", "property": "orbital make-up of the electronic states", "method": {"name": "r²SCAN, with Löwdin's projections of the states", "program": "our DFT code", "known_error": "In our tests on 61 crystals, our DFT code and VASP agreed within 0.05 eV on a centre and 1 point on a share nine times in ten, but another choice of orbitals often changes a share by 10 to 60% of itself, and typically moves a centre by 0.1 eV, or by 0.3 for an early metal's d and 0.7 for a metal's p."}, "notes": ["Our DFT code projects the states on free atoms' orbitals, made orthogonal by Löwdin's method, and our own script averages over energy, so counts and shares are approximate.", "A shell's centre is the mean energy of the middle 80% of its filled states, over all its element's atoms, and its marks are the means around their 10% and 90% points. Its count includes its share of the bonds, so a formally empty shell has one too.", "Energies are from the Fermi level, and states are counted down to −17 eV. A shell may have gaps between its marks, so its centre is a mean and needn't be a level. Weight in a distant band can pull a mark far out, and the centre too.", "Densities of states are of both spins, and are converged to about 5%, except beside narrow peaks and in dips. Those at the Fermi level are averaged over about 0.1 eV, so beside a steep edge they take in its tail.", "The rest of the states lies in shells that aren't named, such as most elements' outer s, or in no orbital, as between the atoms. Most metals' empty p shells aren't projected on, so their neighbours' counts and shares take in part of that weight.", "The empty d shell of Sr is projected on for the shares, and not for the counts.", "The d shell of Sr is wide enough to take in part of the neighbours' states, so its weight at the Fermi level can be too high."], "structure": {"cell": {"a": 6.452, "b": 4.462, "c": 9.446, "beta": 106.98}, "sites": [["Sr", "2e", 0.2088, 0.25, 0.4261], ["Sr", "2e", 0.7173, 0.25, 0.9318], ["Ga", "2e", 0.1666, 0.25, 0.7787], ["Al", "2e", 0.6651, 0.25, 0.2773]], "relaxed_in": "r²SCAN", "starting_structure": "a calculated one from the Alexandria database"}, "values": {"filled_shells": {"Ga 4s": {"electrons_per_atom": 1.4, "centre_eV": -5.93, "lower_mark_eV": -7.2, "upper_mark_eV": -2.7}, "Ga 4p": {"electrons_per_atom": 3.0, "centre_eV": -1.42, "lower_mark_eV": -4.1, "upper_mark_eV": -0.2}, "Al 3p": {"electrons_per_atom": 2.8, "centre_eV": -1.4, "lower_mark_eV": -5.0, "upper_mark_eV": -0.2}}, "states_at_the_fermi_level_per_eV_per_atom": 0.78, "mean_states_per_eV_per_atom_in_ranges_from_the_fermi_level": {"−1.5 to 0 eV": 0.74, "−0.3 to 0 eV": 0.98, "0 to 0.3 eV": 0.64, "0 to 1.5 eV": 0.59}, "shares_at_the_fermi_level_percent": {"Sr 4d": 36, "Al 3p": 29, "Ga 4p": 26, "Ga 4s": 1, "the rest": 9}, "states_at_the_fermi_level_per_eV_per_atom_of_its_element": {"Sr 4d": 0.57, "Ga 4s": 0.017, "Ga 4p": 0.79, "Al 3p": 0.9}}, "ground_state": {"method": "r²SCAN", "program": "our DFT code", "energy_above_hull_meV_per_atom": 34, "magnetic_order": "none"}, "notes_on_the_results": {"notes": ["Within 1.5 eV of the Fermi level the density of states, per eV and atom and averaged over about 0.1 eV, is highest (1.02) at −0.15 eV. It stays above half of that from −0.78 to +0.47 eV. Within 1.5 eV of the Fermi level it is lowest (0.39) at +0.60 eV."]}, "run_times": {"this_property": ["Our DFT code, r²SCAN single point with density of states, 2 runs (8 atoms, 192 k-points, 1,320-point k-mesh for the density of states): 31 to 33 s each on 16 vCPUs (AMD EPYC).", "Of these, the runs added for the analysis of the shells (methods run: r²SCAN) used 8.3 vCPU-minutes.", "Of these, the runs added for the analysis of the Fermi level (methods run: r²SCAN) used 8.8 vCPU-minutes.", "A calculation may also rest on runs that weren't added for it."]}}